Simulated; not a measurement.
{"formula": "Pd2Au3In2", "space_group": "C2/m", "property": "optical response and colour of a metal", "method": {"name": "r²SCAN", "program": "dft", "known_error": "In our tests on 21 metals, its reflectance near 633 nm missed the measured one by 4 percentage points in the median, but by 19 to 28 in copper, TiN and AuAl₂, and in an earlier test by 38 in VN."}, "notes": ["The spectrum is that of independent particles, without local fields or spin–orbit coupling. The free electrons' damping isn't calculated, but taken as 0.1 eV. The transitions between bands are smeared by 0.1 eV, and their lifetimes, which would smooth peaks and dips, are left out.", "A reflectance is a flat surface's at normal incidence, and the colour is that of its mirror reflection in daylight. They and ε are means over polarisations. The film is free-standing and has that mean ε, and the sunlight is AM1.5G. The sphere is far smaller than the wavelength, and a value for a range is a mean over photon energy.", "r²SCAN puts the filled d bands of Au too high, so any transitions from them begin too low, in a true metal by some tenths of an eV.", "The lowest plasmon is taken as the first energy at which ε₁ rises through zero with an ε₂ under 2, or under 5 if that zero is sharp."], "values": {"unscreened_plasma_energy_of_free_electrons_eV": 7.14, "least_unscreened_plasma_energy_over_polarisations_eV": 6.25, "polarisation_of_plasmon_and_onset": "in the direction in which the crystal conducts best", "lowest_plasmon_eV": null, "interband_onset_eV": null, "reflectance_percent": {"450 nm": 51, "550 nm": 57, "633 nm": 68, "650 nm": 69}, "permittivity_at_633_nm": {"ε1": -10, "ε2": 11}, "interband_ε2": {"0.5 eV": 45, "0.75 eV": 30, "1 eV": 24, "1.25 eV": 17, "1.5 eV": 14, "2 eV": 10, "3 eV": 9.7, "5 eV": 5.6}, "plasmonic_quality_−ε1/ε2_at_633_nm": 0.91, "colour_CIELAB": {"L*": 81, "a*": 5, "b*": 7, "C*": 9}, "sunlight_absorbed_by_an_opaque_piece_percent": 29, "daylight_through_a_10_nm_film_percent": 36, "width_of_hyperbolic_range_eV": 0.0, "absorption_of_a_small_sphere_in_water_um2_per_um3": {"400 to 700 nm": 23, "700 to 1350 nm": 3.7}, "mean_interband_ε2_from_800_to_2500_nm": 24}, "structure": {"cell": {"a": 8.887, "b": 4.138, "c": 6.798, "beta": 99.78}, "sites": [["Pd", "4i", 0.2877, 0, 0.8529], ["Au", "2a", 0, 0, 0], ["Au", "4i", 0.1385, 0, 0.4226], ["In", "4i", 0.4155, 0, 0.2615]], "relaxed_in": "r²SCAN", "starting_structure": "a calculated one from the Alexandria database"}, "ground_state": {"method": "r²SCAN", "program": "dft", "energy_above_hull_meV_per_atom": 15, "magnetic_order": "none"}, "notes_on_the_results": {"notes": ["The free electrons' plasma energy is 7.14 eV (8.2 nearly perpendicular to the bc plane, 6.8 along b and 6.2 at 5° from c). The plasmon is given for light polarised in the direction in which the crystal conducts best. That polarisation's ε₁ first rises through zero at 9.03 eV, but with an ε₂ of 2.5 that is too damped to count as a plasmon. With such a loss a zero counts only if its width is under a fifth of its energy, and this one's width is 6.75 eV. That polarisation has no plasmon up to 24 eV.", "For light polarised in the direction in which the crystal conducts best, the ε₂ of the transitions between bands is already over 1 at 0.3 eV, the lowest energy that is looked at, so no onset is given.", "At 633 nm, depending on the polarisation, the reflectance runs from 65 to 71%, a contrast of 6 points.", "The absorption of a small sphere of it in water has no strong, clear peak between 0.5 and 5 eV, but rises to 76 μm² per μm³ by 5 eV. The sphere's plasmon needs ε₁ near −3.5 and a small ε₂."]}, "run_times": {"this_property": ["r²SCAN single point with independent-particle optics (7 atoms, 480 k-points, 240-point k-mesh for the optics, 108 bands, k·p interpolation between the k-points): 99 s on 4 vCPUs (AMD EPYC)."]}}